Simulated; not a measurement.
{"formula": "GdMgAu", "space_group": "P-62m", "property": "altermagnetism and spin splitting", "method": {"name": "r²SCAN", "program": "dft", "known_error": "Its classing of a given order agreed with a second analysis for all 137 antiferromagnets in our tests, so it is as sure as the calculated order and structure."}, "notes": ["These values belong to the calculated collinear order, which may well not be the real one, and another order would have others.", "The values leave out spin–orbit coupling.", "The remaining notes are on the crystal's structure and ground state.", "r²SCAN can choose the wrong magnetic order in a metal."], "caution": "The crystal's structure or ground state is in some doubt; see the notes after the results.", "structure": {"cell": {"a": 7.561, "c": 4.193}, "sites": [["Gd", "3f", 0.413, 0, 0], ["Mg", "3g", 0.7575, 0, 0.5], ["Au", "1a", 0, 0, 0], ["Au", "2d", "1/3", "2/3", 0.5]], "relaxed_in": "r²SCAN", "starting_structure": "a measured one from the Crystallography Open Database"}, "values": {"is_altermagnet": false, "largest_spin_moment_within_a_sphere_μB": 7.24}, "ground_state": {"method": "r²SCAN", "program": "dft", "energy_above_hull_meV_per_atom": 0, "magnetic_order": "antiferromagnetic", "kind_of_order_is_decided_in_this_method": false}, "notes_on_the_results": {"notes": ["In the calculated order, spins are opposed in 1/3 of the Gd–Gd pairs at 3.95 Å and in all at 4.19 Å. The real crystal's pattern can be another.", "It isn't an altermagnet, since a translation takes one spin's atoms to the other's, which makes the two spins' bands the same at every k-point. None of the orders that were searched is one.", "The remaining notes are on the crystal's structure and ground state.", "The magnetic order is undecided, since the lowest states are too close to rank with confidence.", "A non-collinear magnetic order, of which none was calculated, is likely to be lower.", "In its magnetic order, a distortion strains the crystal by up to 0.3% and shifts atoms by up to 0.02 Å, which is averaged out in the structure that is given."]}}